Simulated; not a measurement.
{"formula": "BaSi4O9", "space_group": "P-6c2", "property": "electric field gradients and quadrupole couplings", "method": {"name": "r²SCAN", "program": "dft", "known_error": "In our tests on 74 crystals, 83 quadrupole couplings of various elements lay typically 10% from the measured ones, and within 25% four times in five, though small ones can be far off."}, "notes": ["The gradients are for atoms at rest. Vzz is the tensor's principal value of largest size. A coupling is the size of eQVzz/h, for the isotope's tabulated quadrupole moment Q (Stone, IAEA, INDC(NDS)-0833, 2021). A site's number counts its element's sites in the structure's order.", "The remaining notes are on the crystal's structure and ground state.", "The gap in r²SCAN is typically 20 to 30% too narrow, by our tests."], "values": {"sites": {"Ba": {"Vzz_1e21_V_per_m2": 17.0, "asymmetry": 0.0, "isotope": "137Ba", "quadrupole_coupling_size_MHz": 96.8, "highest_NQR_line_MHz": 48.4}, "Si1": {"Vzz_1e21_V_per_m2": -0.35, "asymmetry": 0.0}, "Si2": {"Vzz_1e21_V_per_m2": 3.22, "asymmetry": 0.54}, "O1": {"Vzz_1e21_V_per_m2": 7.79, "asymmetry": 0.47, "Vzz_axis": "at right angles to c", "isotope": "17O", "quadrupole_coupling_size_MHz": 4.82, "highest_NQR_line_MHz": 1.39}, "O2": {"Vzz_1e21_V_per_m2": 8.13, "asymmetry": 0.48, "Vzz_axis": "at 19° to its shortest bond (to Si)", "isotope": "17O", "quadrupole_coupling_size_MHz": 5.03, "highest_NQR_line_MHz": 1.45}}}, "structure": {"cell": {"a": 6.511, "c": 9.376}, "sites": [["Ba", "2a", 0, 0, 0], ["Si", "2c", "1/3", "2/3", 0], ["Si", "6k", 0.4544, 0.0328, 0.25], ["O", "6k", 0.4024, 0.2567, 0.25], ["O", "12l", 0.1103, 0.4395, 0.107]], "relaxed_in": "r²SCAN", "starting_structure": "a calculated one from the Materials Project"}, "ground_state": {"method": "r²SCAN", "program": "dft", "energy_above_hull_meV_per_atom": 9, "magnetic_order": "none"}, "notes_on_the_results": {"notes": ["By Löwdin's projections, O1's p orbital along the axis of Vzz holds 1.59 electrons, and the two across it 1.79 each on average; O2's p orbital along the axis of Vzz holds 1.59 electrons, and the two across it 1.79 each on average. These counts move charge from anions to cations, so they compare only between sites with like neighbours, and to about 0.03 electron. They can explain a change of tens of percent in a gradient, but no smaller one."]}, "run_times": {"this_property": ["r²SCAN single point with electric field gradients (28 atoms, 144 k-points): 27 s on 4 vCPUs (Intel Xeon).", "r²SCAN single point (28 atoms, 144 k-points): 50 s on 4 vCPUs (Intel Xeon).", "Together these used 5.1 vCPU-minutes."]}}